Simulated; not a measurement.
{"formula": "Cu2AgZn", "space_group": "Pmmn", "property": "electric field gradients and quadrupole couplings", "method": {"name": "r²SCAN", "program": "dft", "known_error": "In our tests on 74 crystals, 83 quadrupole couplings of various elements lay typically 10% from the measured ones, and within 25% four times in five, though small ones can be far off."}, "caution": "Some of these results are doubtful; see the notes after them.", "structure": {"origin_choice": 2, "cell": {"a": 4.306, "b": 5.304, "c": 4.705}, "sites": [["Cu", "4e", 0.25, 0.0014, 0.1538], ["Ag", "2a", 0.25, 0.25, 0.6533], ["Zn", "2b", 0.25, 0.75, 0.6895]], "relaxed_in": "r²SCAN", "starting_structure": "a calculated one from the Open Quantum Materials Database"}, "values": {"sites": null}, "ground_state": {"method": "r²SCAN", "program": "dft", "energy_above_hull_meV_per_atom": 74, "magnetic_order": "none"}, "notes_on_the_results": {"notes": ["The gradients are for atoms at rest. Vzz is the tensor's principal value of largest size, in 10²¹ V/m², and η its asymmetry. C_Q is the size of eQVzz/h, for ⁶³Cu, which has spin 3/2 and Q = −220 mb (Stone, IAEA, INDC(NDS)-0833, 2021). None is given as a value, since a gradient at Cu didn't settle.", "The gradient at Cu didn't settle, since its Vzz of about −0.26 changes by 0.08 on a coarser mesh of k-points.", "Vzz at other sites: Ag −1.91, Zn +0.71.", "At another element's site that isn't called unsure, a coarser mesh of k-points may change the gradient by up to a quarter, or by 0.04 × 10²¹ V/m² where it is small."]}, "run_times": {"this_property": ["r²SCAN single point with electric field gradients, 2 runs (8 atoms): 13 s (1,760 k-points) and 14 s (3,640 k-points) on 16 vCPUs (AMD EPYC)."]}}